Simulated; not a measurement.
{"formula": "Rb2TiAt6", "space_group": "Fm-3m", "property": "refractive index and optical absorption", "method": {"name": "r²SCAN+rVV10 by independent particles, moved to HSE06's gap, without excitons, local fields, phonons or spin–orbit coupling", "program": "dft", "known_error": "In our tests on 54 crystals with direct gaps over 1.2 eV, it missed the refractive index measured below the gap by 3% on average, while Abbe numbers were about a quarter too high, and absorption near the edge was often only half the measured."}, "notes": ["If p, d or f levels of At form a band edge, spin–orbit coupling mixes them, which can brighten a weak or forbidden transition, though not one that parity forbids.", "The onsets share the error of HSE06's gap. We have no test on such crystals, and in our tests on other compounds of early transition metals HSE06 was usually wider than the measured gap, mostly an edge of absorption, by 0.4 to 1.0 eV.", "The remaining notes are on the crystal's structure and ground state.", "Nearly all the compounds of At from which the hull is built are copies of like elements' compounds, so a missing competing phase is likelier than usual.", "Spin–orbit coupling, left out unless a result names it, is strong in At. In our r²SCAN tests it raised four astatides' formation energies by 0.2 eV per At atom, lowered KAtF₄'s by as much, and narrowed the astatides' gaps by up to 0.9 eV.", "The ground state's two gaps alone don't show whether spin–orbit coupling has inverted the bands.", "With spin–orbit coupling a gap in r²SCAN+rVV10 is usually too narrow, unless the bands are inverted, so it needn't be nearer the real one than the gap without."], "caution": "Some of these results are doubtful; see the notes after them.", "structure": {"cell": {"a": 11.584}, "sites": [["Rb", "8c", 0.25, 0.25, 0.25], ["Ti", "4a", 0, 0, 0], ["At", "24e", 0.2464, 0, 0]], "relaxed_in": "r²SCAN+rVV10", "starting_structure": "a guess, made by putting other elements into another crystal's structure, with its cell estimated from like compounds, by learned potentials and a fit to DFT's volumes"}, "values": {"refractive_index_at_long_wavelengths": 2.56, "electronic_permittivity": 6.58, "refractive_index_at_589_nm": 2.03, "abbe_number": null, "onset_of_direct_absorption_at_1_per_μm_eV": 1.5, "onset_above_band_gap_eV": 0.1, "onset_of_direct_absorption_at_10_per_μm_eV": 1.81, "direct_absorption_at_589_nm_per_μm": 55, "efficiency_of_an_ideal_solar_cell_0.5_μm_thick_by_direct_absorption_percent": 29.4}, "ground_state": {"method": "r²SCAN+rVV10", "program": "dft", "energy_above_hull_meV_per_atom": 0, "magnetic_order": "none"}, "notes_on_the_results": {"notes": ["Every transition is moved up by 0.71 eV, which makes the least direct gap 1.43 eV, as in HSE06. The band gap in HSE06 is 1.40 eV, and without phonons nothing is absorbed between the two.", "The transition across r²SCAN+rVV10's least direct gap, at Γ, is forbidden or nearly so: its Kane energy 2|p|²/m is under 0.01 eV. The first transition at that point whose mean Kane energy is 1 eV or more lies 0.32 eV higher.", "Up to 8 eV, the mean ε₂, smoothed by 0.1 eV, has peaks of 13 at 2.0 eV, 5.3 at 3.5 eV, 3.4 at 5.2 eV and 6.9 at 7.1 eV.", "Light of 589 nm lies above the direct gap, so the index there is the real part of a complex one, which we haven't tested and which can change fast with the wavelength. The index doesn't rise from 656 nm to 486, where it is 4.19 and 2.19, so it has no Abbe number.", "Sunlight (AM1.5G) offers 32.9 mA/cm² above the band gap of 1.40 eV, of which a film 500 nm thick on a mirror, with no reflection at its front, absorbs 29.0. With only the radiative loss of a perfect absorber with that gap, a film's efficiency would be 29.4%.", "Spin–orbit coupling, which is left out, narrows the least direct gap by 0.43 eV, and may move the onsets by as much. A solar cell's efficiency could be far from this one.", "The remaining notes are on the crystal's structure and ground state.", "At its size, the gap in r²SCAN+rVV10 is typically 20 to 40% too narrow, by our tests, and can be under half the real one."]}, "run_times": {"this_property": ["HSE06 single point (9 atoms, 4×4×4 k-mesh): 77 s on 16 vCPUs (Intel Xeon).", "r²SCAN+rVV10 single point with independent-particle optics, 2 runs (9 atoms, 5×5×5 k-mesh): 66 s (1 k-point for the optics, 22 empty bands) and 12 min (70 empty bands, k·p interpolation between the k-points) on 4 vCPUs (Intel Xeon).", "Together these used 75 vCPU-minutes."]}}